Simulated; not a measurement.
{"material": "Pm-3m FeNi₃(100) on P4/mbm Hf₃Si₂(100)", "family": "joints between two conductors", "design": {"substrate": "Hf3Si2", "film": "FeNi3", "fit": 1}, "method": "One abrupt interface between two stoichiometric slabs in vacuum, at 0 K, with the film strained to the substrate. Indices are on the axes of each space group's standard setting. Each crystal was relaxed beforehand in r²SCAN+rVV10 in VASP. The learned potential PET-MAD ranked its faces and endings, and with D3 chose the arrangement, and but for magnetic metals and some other magnets set the film's thinning and inner displacements and each slab's far face, which DFT holds as they are. r²SCAN+rVV10 in our DFT code (PAW, 480 eV, dipole correction) relaxed up to 6 Å on each side of the interface, and the same atoms of each slab alone, for up to three pairs of endings. The values are those of the pair with the highest work of separation less the cost of its two cuts, which is the potential's less what the bare slabs gain in DFT.", "check_against_measurements": {"summary": "The works were compared with published values for 30 pairs. The 6 pairs of solid elements, whose values rest on estimated surface energies, were 0.27 J/m² off (root mean square), but the 24 of a metal on a carbide, nitride or boride, mostly measured as liquid drops and then raised by 28% (the median by which the solid metals' calculated surface energies exceed their liquids' measured surface tensions), were 1.3 J/m² too high on average, and their differences hardly beat predicting none (1.15 against 1.26 J/m²). The work functions of 41 faces, nearly all of elements, were 0.31 eV off, and 0.11 eV too low on average. Works between other compounds, and the distance, are unchecked. About a fifth of the library was added after this comparison: most of its magnets, ordered alloys and semimetals, every crystal of over 24 atoms, and those with Pr, Nd or a noble gas.", "properties": {"work of separation": {"bar": "missed, with an error in a change of 1.18 J/m², against a bar of 0.45 and 1.44 for predicting no change", "least_change_taken_as_resolved": "1.45 J/m²"}, "contact potential": {"bar": "missed, with an error in a change of 0.41 eV, against a bar of 0.30 and 0.82 for predicting no change", "least_change_taken_as_resolved": "0.45 eV"}}}, "warnings": ["Nothing tests how far the two crystals would react in time, or whether this interface could be grown. Other faces, endings or oxygen contents can give very different values."], "substrate": {"formula": "Hf3Si2", "space_group": "P4/mbm", "lattice_lengths_A": [6.986, 6.986, 3.644], "face": "(100)", "cells_in_the_ending": 1, "outer_planes_before_relaxing": "Si, Hf at 0.3 Å, Hf at 1.4 Å, Si at 1.8 Å", "on_the_relaxed_bare_face": "each element's outermost atom lies at a depth of 0.0 Å for Si and 0.4 Å for Hf", "bare_work_function_eV": 4.17}, "film": {"formula": "FeNi3", "space_group": "Pm-3m", "lattice_lengths_A": [3.505, 3.505, 3.505], "face": "(100)", "cells_in_the_ending": 1, "outer_planes_before_relaxing": "Ni₂, FeNi at 1.8 Å", "on_the_relaxed_bare_face": "each element's outermost atom lies at a depth of 0.0 Å for Ni and 1.6 Å for Fe", "note": "The lattice lengths are the unstrained crystal's, and the bare levels the strained film's.", "bare_work_function_eV": 4.75}, "fit": "2 cells of FeNi₃(100) on 1 of Hf₃Si₂(100), with [010] along [001], in 25.5 Å² and 52 atoms; the film is strained by +4.0% and −0.3% in the plane and −2.0% along its normal", "values": {"work_of_separation_J_per_m2": 4.55, "shortest_distance_across_A": 2.27, "contact_potential_eV": 0.58}, "standard_errors": {"work_of_separation_J_per_m2": 0.26, "contact_potential_eV": 0.16, "shortest_distance_across_A": 0.05}, "definitions": {"work_of_separation_J_per_m2": "The energy to part the interface into two relaxed slabs, with the film still strained.", "shortest_distance_across_A": "The shortest distance between an atom of the substrate and one of the film.", "contact_potential_eV": "The film's work function less the substrate's, on the bare faces that join.", "standard_errors": "Rough allowances for tied endings, a field in a slab, charge in r²SCAN's bands or a semimetal's gap on the k-mesh. They aren't statistical, and leave out the method's own error."}, "search": ["the learned potential PET-MAD, with D3's dispersion, relaxed 48 placings of 6 pairs of endings, and has a work of separation of 4.87 J/m² for this one", "Hf₃Si₂ ends, before relaxing and in one cell of its face, in Si, Hf at 0.3 Å, Hf at 1.4 Å, Si at 1.8 Å", "FeNi₃ ends, before relaxing and in one cell of its face, in Ni₂, FeNi at 1.8 Å", "the potential has no spin, and was given Cr in place of Fe", "in the search, ferromagnetic FeNi₃ kept its bulk's structure throughout"], "other_endings": ["in the same DFT with Hf₃Si₂ ending in Hf, Si at 0.3 Å, Hf at 1.2 Å, Si at 2.1 Å and FeNi₃ ending in FeNi, Ni₂ at 1.8 Å, which ranks 0.50 J/m² behind: contact potential +0.89 eV and work of separation 4.22 J/m², with a bare work function of 3.90 eV for Hf₃Si₂, a bare work function of 4.79 eV for FeNi₃ and Ni–Si nearest across (its joined cell's furthest atom, of Hf, moved 0.34 Å)", "in the same DFT with FeNi₃ ending in FeNi, Ni₂ at 1.8 Å, which ranks 0.56 J/m² behind: contact potential +0.62 eV and work of separation 4.02 J/m², with a bare work function of 4.79 eV for FeNi₃ and Ni–Si nearest across (its joined cell's furthest atom, of Hf, moved 0.24 Å)", "another pair of endings ties with the first, in this ranking or in the potential's alone, so its values could have come first"], "bonding": "shortest distance across 2.27 Å (Ni–Si, the film's atom first); contacts within 1.17 times their covalent radii and 0.7 Å of both atoms' shortest: Ni–Si 15.7 per nm² at 2.27–2.33 Å, Ni–Hf 19.6 per nm² at 2.49–3.16 Å", "structure": {"cell_A": [[3.644, 0.0, 0.0], [0.0, 6.986, 0.0], [0.0, 0.0, 40.32]], "symbols": "Hf Si Hf Hf Si Hf Si Hf Hf Si Hf Si Hf Hf Si Hf Si Hf Hf Si Fe Ni Ni Ni Fe Ni Ni Ni Fe Ni Ni Ni Fe Ni Ni Ni Fe Ni Ni Ni Fe Ni Ni Ni Fe Ni Ni Ni Fe Ni Ni Ni", "substrate_atoms": 20, "positions_from_the_learned_potential_A": [[3.64, 0.05, 6.97], [3.64, 2.67, 7.71], [1.82, 4.72, 8.1], [1.82, 1.21, 9.14], [0.0, 6.12, 9.49], [3.64, 3.5, 10.35], [0.0, 0.86, 11.22], [1.82, 5.77, 11.57], [1.82, 2.28, 12.63], [0.0, 4.36, 12.97], [0.0, 0.0, 13.84], [0.0, 2.63, 14.7], [1.82, 4.72, 15.05], [1.82, 1.2, 16.08], [0.0, 6.11, 16.51], [0.0, 3.51, 17.28], [0.0, 0.85, 18.1], [1.82, 5.88, 18.82], [1.82, 2.27, 19.41], [0.0, 4.19, 19.88], [0.0, 0.67, 33.35], [1.82, 5.91, 33.35], [0.0, 5.91, 31.64], [1.82, 0.67, 31.64], [0.0, 0.67, 29.92], [1.82, 5.91, 29.92], [0.0, 5.91, 28.2], [1.82, 0.67, 28.2], [0.0, 0.67, 26.49], [1.82, 5.91, 26.49], [0.0, 5.91, 24.77], [1.82, 0.67, 24.77], [0.0, 0.67, 23.05], [1.82, 5.91, 23.05], [0.0, 5.91, 21.34], [1.82, 0.67, 21.34], [0.0, 4.17, 33.35], [1.82, 2.42, 33.35], [0.0, 2.42, 31.64], [1.82, 4.17, 31.64], [0.0, 4.17, 29.92], [1.82, 2.42, 29.92], [0.0, 2.42, 28.2], [1.82, 4.17, 28.2], [0.0, 4.17, 26.49], [1.82, 2.42, 26.49], [0.0, 2.42, 24.77], [1.82, 4.17, 24.77], [0.0, 4.17, 23.05], [1.82, 2.42, 23.05], [0.0, 2.42, 21.34], [1.82, 4.17, 21.34]], "relaxed_positions_A": [[3.64, 0.05, 6.97], [3.64, 2.67, 7.71], [1.82, 4.72, 8.1], [1.82, 1.21, 9.14], [0.0, 6.12, 9.49], [3.64, 3.5, 10.35], [0.0, 0.86, 11.22], [1.82, 5.77, 11.57], [1.82, 2.28, 12.63], [0.0, 4.36, 12.97], [0.0, 0.0, 13.84], [0.0, 2.63, 14.7], [1.82, 4.72, 15.06], [1.82, 1.19, 16.08], [0.0, 6.1, 16.5], [0.0, 3.49, 17.31], [0.0, 0.85, 18.08], [1.82, 5.84, 18.8], [1.82, 2.2, 19.47], [0.0, 4.17, 19.94], [0.0, 0.68, 33.36], [1.82, 5.92, 33.36], [0.0, 5.92, 31.64], [1.82, 0.68, 31.64], [0.0, 0.68, 29.93], [1.82, 5.92, 29.93], [0.0, 5.92, 28.21], [1.82, 0.68, 28.21], [0.0, 0.68, 26.49], [1.82, 5.92, 26.49], [0.0, 5.92, 24.79], [1.82, 0.68, 24.78], [0.0, 0.66, 23.06], [1.82, 5.91, 23.09], [0.0, 6.02, 21.27], [1.82, 0.64, 21.4], [0.0, 4.17, 33.36], [1.82, 2.43, 33.36], [0.0, 2.43, 31.64], [1.82, 4.17, 31.64], [0.0, 4.17, 29.93], [1.82, 2.43, 29.93], [0.0, 2.43, 28.21], [1.82, 4.17, 28.21], [0.0, 4.17, 26.49], [1.82, 2.43, 26.49], [0.0, 2.43, 24.78], [1.82, 4.17, 24.77], [0.0, 4.21, 23.03], [1.82, 2.43, 23.08], [0.0, 2.39, 21.45], [1.82, 4.24, 21.33]], "largest_force_eV_per_A": 0.049}, "run_times": ["structure search with the learned potential PET-MAD and D3 (52 atoms): 115 s on 16 vCPUs (AMD EPYC).", "r²SCAN+rVV10 relaxation of a slab in our DFT code, 7 runs (20 to 52 atoms): 30 to 657 s each on 16 vCPUs (AMD EPYC).", "r²SCAN+rVV10 single point of a slab in our DFT code, 7 runs (20 to 52 atoms): 29 to 695 s each on 16 vCPUs (AMD EPYC)."]}